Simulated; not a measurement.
{"formula": "Hg3FeO2F6", "space_group": "R-3m", "property": "magnetocrystalline anisotropy and orbital moments", "method": {"name": "r²SCAN with spin–orbit coupling, by second variation with a local stand-in for r²SCAN's exchange–correlation kernel in the spins' response", "program": "dft", "known_error": "On 20 ferromagnetic metals in our tests, given their measured structures and orders, it had the measured easy direction for 15 and the anisotropy constant within a factor of two for 10, but another order can reverse its sign."}, "notes": ["The finest k-mesh has 2,048 points, with 98 empty bands and a smearing of 0.1 eV.", "The remaining notes are on the crystal's structure and ground state.", "r²SCAN+U+rVV10 can choose the wrong magnetic order, or give one to a crystal that really has none."], "caution": "The crystal's structure or ground state is in some doubt; see the notes after the results.", "values": {"anisotropy_constant_MJ_per_m3": null}, "structure": {"cell": {"a": 7.257, "c": 10.74}, "sites": [["Hg", "9d", 0.5, 0, 0.5], ["Fe", "3b", 0, 0, 0.5], ["O", "6c", 0, 0, 0.163], ["F", "18h", 0.1269, 0.8731, 0.6012]], "relaxed_in": "r²SCAN+U+rVV10 (U = 2.5 eV on Fe)", "starting_structure": "a calculated one, made by putting other elements into a structure from the Materials Project or the Crystallography Open Database and relaxing it with the learned potential PET-OMat"}, "ground_state": {"method": "r²SCAN+U+rVV10", "program": "dft", "energy_above_hull_meV_per_atom": 65, "magnetic_order": "ferromagnetic"}, "notes_on_the_results": {"notes": ["None of the figures below is given as a value, since it is an oxide or a halide that comes out as a metal, which is often false and then spoils the anisotropy.", "Spin–orbit coupling is added to the collinear state by second variation. In r²SCAN the spin moments within atomic spheres are Fe 3.88, O 0.24, F 0.08 μB. This calculation leaves out the U, so its moments and gap differ from the ground state's. The net spin moment gives μ₀M = 0.37 T.", "The easy axis comes out as c. Spins at right angles to it, along a, cost 8.29 meV per magnetic atom more, so K = 8.13 MJ/m³, to within about 1.50 from the k-points and their smearing.", "Orbital moments within atomic spheres, in second variation, with the spins along c and then along a, and positive where parallel to the atom's spin: Hg −0.011 and 0.017; Fe 0.002 and 0.006; O 0.015 and −0.027 μB.", "The remaining notes are on the crystal's structure and ground state.", "The ground state's Fermi level lies about 0.5 eV below a gap of about 1.2 eV, with 1 hole between them for every 12 atoms.", "The crystal comes out as a metal with its U, which suits insulators: a U favours moments, and an order of charges or orbitals that would open a gap can be missed."]}, "run_times": {"this_property": ["r²SCAN single point with force-theorem magnetic anisotropy, 2 runs (12 atoms, 256 k-points, spin-polarised): 36 s and 67 s (2,048-point k-mesh for the non-self-consistent bands) on 16 vCPUs (Intel Xeon).", "pymatgen, Ewald sums of magnetic dipoles: 1 s on 4 vCPUs (AMD EPYC).", "Together these used 28 vCPU-minutes."]}}